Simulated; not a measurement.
{"formula": "Sr3AuN", "space_group": "Pm-3m", "property": "Bader charges", "method": {"name": "r²SCAN+rVV10, with Bader's analysis of the density", "program": "our DFT code", "known_error": "In our tests on over 100 crystals, our DFT code's and VASP's mean charges of an element differed by 0.01 e in the median, and by about 0.3 e at most, in perchlorates, where our DFT code's match a calculation with all the electrons."}, "notes": ["A Bader charge is not an oxidation state: in a salt it's usually smaller, and in an alloy it also counts how the atoms share the space.", "Our own script averages the atoms' charges, and gives any maximum of the density on a bond between two like atoms of a non-metal or metalloid to those atoms.", "Electrons between the atoms, as in an electride, count as an atom's unless the density has a maximum there.", "The values leave out spin–orbit coupling."], "structure": {"cell": {"a": 5.133}, "sites": [["Sr", "3c", 0, 0.5, 0.5], ["Au", "1a", 0, 0, 0], ["N", "1b", 0.5, 0.5, 0.5]], "relaxed_in": "r²SCAN+rVV10", "starting_structure": "a calculated one from the Alexandria database"}, "values": {"mean_charges_e": {"Sr": 1.31, "Au": -1.91, "N": -2.03}, "mean_basin_volumes_Å3": {"Sr": 21.1, "Au": 51.4, "N": 20.5}}, "ground_state": {"method": "r²SCAN+rVV10", "program": "our DFT code", "energy_above_hull_meV_per_atom": 96, "magnetic_order": "none"}, "run_times": {"this_property": ["Our DFT code, r²SCAN+rVV10 single point with Bader charges (5 atoms, 686 k-points): 11 s on 4 vCPUs (AMD EPYC)."]}}